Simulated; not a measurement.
{"formula": "CrSbS3", "space_group": "P2_1/m", "property": "band gap and magnetic moments under pressure", "method": {"name": "r²SCAN+rVV10, from cells of slightly less and more volume with the shape and atoms relaxed, at 0 K", "program": "dft", "known_error": "In our tests of r²SCAN on nine mostly stiff crystals without moments, the gap's dE/d ln V was on average 1.0 eV from the measured one and its dE/dP 7 meV per GPa, though a soft crystal's error per GPa can be many times that, and those tests say nothing of a magnet's slopes."}, "notes": ["Its molecules, chains or layers are only weakly bound to one another, so the modulus, and any slope per GPa, is rough.", "The slopes leave out spin–orbit coupling, which can change them.", "The remaining notes are on the crystal's structure and ground state.", "Without a U, the gap in r²SCAN+rVV10 of a compound with moments on an open d shell can be several times too narrow.", "r²SCAN+rVV10 can choose the wrong magnetic order, or give one to a crystal that really has none."], "caution": "The crystal's structure or ground state is in some doubt; see the notes after the results.", "values": {"gap_slope_with_pressure_meV_per_GPa": -69.4, "gap_slope_with_log_volume_eV": 2.32, "least_direct_gap_slope_with_log_volume_eV": 1.37, "log_moment_slope_with_log_volume": 0.16, "hydrostatic_bulk_modulus_GPa": 33.5}, "structure": {"cell": {"a": 6.513, "b": 3.62, "c": 9.01, "beta": 90.33}, "sites": [["Cr", "2e", 0.0708, 0.25, 0.1685], ["Sb", "2e", 0.4192, 0.25, 0.8013], ["S", "2e", 0.0751, 0.25, 0.6796], ["S", "2e", 0.3872, 0.25, 0.3366], ["S", "2e", 0.8008, 0.25, 0.9858]], "relaxed_in": "r²SCAN+rVV10", "starting_structure": "a calculated one from the Alexandria database"}, "ground_state": {"method": "r²SCAN+rVV10", "program": "dft", "energy_above_hull_meV_per_atom": 83, "band_gap_eV": 0.4, "band_gap_with_spin_orbit_eV": 0.39, "magnetic_order": "ferromagnetic", "kind_of_order_is_decided_in_this_method": false}, "notes_on_the_results": {"notes": ["With 1% less and more volume (steps of 0.01 in ln V), and the shape and atoms relaxed, in the same magnetic order, the pressure changes by +0.35 and −0.32 GPa, which is a bulk modulus of 33.5 GPa. Each 1% of volume changes a by 0.17%, b by 0.13% and c by 0.70%, and the angles too.", "The r²SCAN+rVV10 gap changes by −23 meV when squeezed and by +24 meV when stretched, so dE/d ln V is 2.32 eV and dE/dP is −69.4 meV per GPa.", "The least direct gap changes by −15 meV when squeezed and by +13 meV when stretched, so its dE/d ln V is 1.37 eV and its dE/dP is −41.0 meV per GPa.", "The integral of the spin density's size, which is 0.72 μB per atom, changes by −0.16% when squeezed and by +0.15% when stretched, so d ln m/d ln V is 0.16. The net moment doesn't change.", "The remaining notes are on the crystal's structure and ground state.", "The crystal lies 83 meV per atom above another structure of this formula, one from the Materials Project in space group Pnma.", "The magnetic order is undecided, since the lowest states are too close to rank with confidence.", "The gap depends on the order: in r²SCAN+rVV10 and on the same k-points, another state, with opposed spins and no net moment, has a gap that is 0.20 eV wider."]}, "run_times": {"this_property": ["r²SCAN+rVV10 relaxation in a fixed cell, 9 runs (10 atoms, 168 k-points, spin-polarised): from 14 s (1 step) to 42 s (6 steps) on 16 vCPUs (Intel Xeon), summing to 4.0 min.", "r²SCAN+rVV10 single point with band energies, 3 runs (10 atoms, 168 k-points, bands at 60 k-points, spin-polarised): 16 to 21 s each on 16 vCPUs (Intel Xeon), summing to 57 s.", "Together these used 79 vCPU-minutes."]}}